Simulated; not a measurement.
{"material": "amorphous Ge₁₃Sb₇Se₈₀", "nominal_atomic_percent": {"Ge": 13.0, "Sb": 7.0, "Se": 80.0}, "how_its_cells_were_made": "A learned potential (a NEP) cooled 6 melts of about 100 atoms (starting temperature 1200 K) at 0.7 K/ps, under 0.3 GPa, and another, PET-MAD, annealed them. VASP, in r²SCAN+rVV10 without spin, then relaxed each glass's atoms and volume at 0 K. The melts were cooled under a load, which was chosen to bring six trial glasses near their measured densities. So fast a quench leaves more disorder than a real glass has, and the composition may really crystallise or unmix.", "cell": "Number 2 of 6. One cell's values scatter about the glass's.", "atoms_in_the_cell": {"Ge": 13, "Sb": 8, "Se": 81}, "structure": {"method": "A learned potential's quench, last relaxed in r²SCAN+rVV10 by our DFT code.", "cubic_cell_side_angstrom": 14.634, "positions_angstrom": {"Ge": [[13.56, 12.14, 8.83], [10.92, 0.67, 0.31], [5.12, 11.32, 5.64], [9.21, 9.06, 3.85], [14.28, 14.46, 3.25], [10.04, 3.78, 8.17], [8.26, 10.88, 11.87], [7.91, 12.16, 4.7], [13.64, 2.49, 4.82], [9.23, 13.79, 11.89], [0.14, 0.15, 10.74], [7.97, 1.25, 9.27], [7.49, 7.96, 11.26]], "Sb": [[3.06, 1.18, 8.38], [10.79, 6.63, 1.3], [13.12, 5.06, 6.99], [8.63, 5.85, 5.57], [2.42, 5.77, 5.23], [12.75, 3.49, 0.31], [1.61, 8.12, 2.64], [1.09, 11.93, 1.47]], "Se": [[7.42, 1.34, 6.97], [6.92, 9.38, 13.09], [1.73, 3.17, 14.5], [13.26, 12.66, 2.15], [6.52, 2.95, 3.65], [11.22, 4.21, 12.92], [5.02, 7.17, 0.76], [10.4, 13.33, 1.48], [3.69, 13.18, 6.05], [0.36, 7.2, 4.8], [9.06, 6.31, 11.89], [2.12, 5.0, 11.35], [8.37, 5.75, 1.76], [10.14, 6.13, 7.73], [12.1, 9.22, 8.85], [9.73, 14.33, 9.62], [8.16, 14.47, 4.16], [10.73, 2.58, 1.71], [4.76, 2.68, 9.69], [10.37, 11.8, 12.53], [4.94, 14.05, 7.9], [8.17, 14.11, 1.82], [9.35, 1.12, 13.2], [8.58, 3.44, 9.96], [13.05, 0.23, 5.24], [13.86, 8.48, 1.34], [1.92, 13.85, 3.05], [1.78, 10.52, 3.5], [12.7, 5.53, 11.64], [1.97, 8.57, 10.41], [5.73, 4.96, 4.58], [2.38, 14.21, 10.29], [5.09, 10.32, 9.43], [6.07, 11.23, 3.46], [0.55, 3.43, 6.34], [7.11, 11.66, 6.89], [5.2, 8.21, 8.48], [13.2, 10.63, 5.69], [3.97, 11.07, 14.63], [14.4, 11.35, 10.94], [3.47, 12.55, 12.86], [7.03, 12.9, 11.94], [10.18, 9.02, 0.49], [2.82, 14.48, 13.98], [0.03, 7.26, 14.11], [5.99, 0.86, 10.57], [4.88, 0.8, 14.59], [4.14, 7.81, 4.48], [10.05, 11.23, 4.32], [14.3, 2.34, 11.54], [2.04, 5.0, 1.39], [12.9, 7.66, 12.56], [4.44, 1.75, 3.6], [3.25, 3.54, 12.77], [11.94, 4.13, 4.84], [7.23, 5.07, 12.83], [7.79, 8.3, 5.57], [3.7, 9.44, 6.15], [8.15, 4.1, 0.09], [9.48, 2.39, 6.31], [2.61, 5.87, 7.85], [12.22, 8.64, 6.56], [0.95, 3.53, 9.91], [5.14, 0.06, 2.17], [8.51, 9.59, 9.88], [4.36, 5.0, 1.56], [8.19, 9.28, 1.69], [6.47, 5.08, 6.84], [13.86, 13.23, 12.29], [11.29, 11.41, 8.68], [2.72, 10.69, 9.77], [0.3, 11.07, 7.15], [13.18, 1.0, 14.2], [2.38, 9.31, 14.13], [13.56, 14.52, 8.72], [11.0, 7.5, 3.76], [14.6, 2.16, 2.68], [1.0, 7.43, 8.61], [5.62, 6.8, 10.39], [12.28, 3.29, 8.69], [3.88, 7.62, 13.43]]}}, "density": {"method": "The volume that VASP's r²SCAN+rVV10 gave after the learned potential's quench.", "known_error": "It was about 4% under the measured density in 32 chalcogenide glasses and films.", "g_per_cm3": 4.41}, "thermal_conductivity": {"method": "Calculated by the harmonic theory of Allen and Feldman, in r²SCAN+rVV10 without spin, by our plane-wave PAW DFT code. That relaxed the cell's atoms again at its volume, to 0.003 eV/Å, and found its force constants by perturbation theory, at 300 eV and Γ. They were interpolated to 4×4×4 wavevectors, with the long-ranged forces of the Born charges. A mode's diffusivity sums its couplings to the others by the heat flux, and we gave that sum's delta function a Gaussian's standard deviation of 0.35 meV, which is four spacings of the lower half of the modes. The modes have Bose–Einstein statistics, and the structure is frozen at every temperature. Anharmonicity, the long free paths of sound waves, any electrons' heat and a film's interfaces are left out.", "known_error": "It usually reads low, and it failed its check on changes. For about 35 chalcogenide glasses and films at room temperature, it gave a median of about 0.75 of the measured value, and 0.6 to 1.15 for eight in ten. Most bulk selenides read about 0.7, as did Ge₂Sb₂Te₅, the best-measured film, while one laboratory's films and two Te-rich glasses mostly read high. It followed the changes among bulk Ge–Ga–Se glasses, but among like tellurides it did worse than assuming none. Other temperatures are unchecked, and many such glasses soften or crystallise below 600 K.", "at_300_k_w_per_m_k": 0.133, "along_x_y_and_z_at_300_k_w_per_m_k": [0.126, 0.15, 0.122], "by_temperature_w_per_m_k": {"100 K": 0.123, "150 K": 0.128, "200 K": 0.131, "250 K": 0.132, "300 K": 0.133, "400 K": 0.133, "500 K": 0.134, "600 K": 0.134}}, "dielectric_response": {"method": "Perturbation theory in r²SCAN+rVV10 by our DFT code, on one shifted k-point, with the ions' part from the harmonic modes at Γ. One soft mode can dominate that part in a cell.", "known_error": "These weren't checked against measurements, and defect levels in a quenched cell's gap can inflate them. In 99 chalcogenide cells the electronic constant was a median 6% above that of a method in VASP, and the static one 9%.", "electronic_dielectric_constant": 7.21, "static_dielectric_constant": 11.0, "mean_born_charges_e": {"Ge": 2.44, "Sb": 2.67, "Se": -0.65}}, "run_times": ["r²SCAN+rVV10 relaxation, perturbation theory with a field and Allen–Feldman sums in our DFT code (102 atoms): 1,049 s on 16 vCPUs (AMD EPYC)."]}